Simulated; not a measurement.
{"formula": "BaCu2Sb2", "space_group": "P4/nmm", "property": "phonon-limited electrical resistivity", "method": {"name": "Harmonic phonons and their coupling to the electrons by linear response in r²SCAN, without spin–orbit coupling, and then the Boltzmann equation, whose result our own script scales to the converged plasma energy", "program": "dft", "known_error": "In our tests it gave 0.35 to 1.6 times the measured resistivities of 37 compounds, and typically 0.85 times."}, "notes": ["The mesh of phonons stands for a supercell 13 Å wide. The electrons' smearing of 0.4 eV, with which the phonons were calculated, can hide a weak charge-density wave. For the sums over the Fermi surface, the phonons and their coupling were interpolated onto a much denser mesh.", "The resistivity that is given without an axis is the inverse of the conductivity's mean over directions, the mean free path is a mean too, and the plasma energy a root mean square.", "In our tests on 20 superconductors, λ in r²SCAN was typically 1.5 times the value inferred from experiment."], "caution": "Some of these results are doubtful; see the notes after them.", "values": {"resistivity_300K_microohm_cm": 18, "resistivity_by_axis_300K_microohm_cm": {"a": 13, "c": 52}, "resistivity_rise_300K_percent_per_K": 0.35, "resistivity_77K_microohm_cm": 3.6, "resistivity_of_8nm_wire_along_best_of_three_axes_300K_microohm_cm": 34, "current_weighted_mean_free_path_300K_nm": 12, "drude_lifetime_300K_fs": 13, "electronic_thermal_conductivity_by_wiedemann_franz_300K_W_per_m_K": 41, "plasma_energy_eV": 4.5, "plasma_energy_by_axis_eV": {"a": 5.3, "c": 2.4}, "root_mean_square_fermi_speed_1e6_m_per_s": 0.79, "states_of_both_spins_at_fermi_level_per_eV_per_atom": 0.3, "electron_phonon_coupling_lambda": 0.28, "transport_electron_phonon_coupling": 0.32, "phonon_energy_below_which_half_of_the_transport_coupling_lies_meV": 11, "phonon_energy_below_which_half_of_the_resistivity_at_77K_lies_meV": 10}, "structure": {"origin_choice": 2, "cell": {"a": 4.696, "c": 10.714}, "sites": [["Ba", "2c", 0.25, 0.25, 0.239], ["Cu", "2a", 0.75, 0.25, 0], ["Cu", "2c", 0.25, 0.25, 0.6265], ["Sb", "2b", 0.75, 0.25, 0.5], ["Sb", "2c", 0.25, 0.25, 0.8745]], "relaxed_in": "r²SCAN", "starting_structure": "a calculated one from the Materials Project"}, "ground_state": {"method": "r²SCAN", "program": "dft", "energy_above_hull_meV_per_atom": 0, "magnetic_order": "none"}, "notes_on_the_results": {"notes": ["The density of states is averaged over much less than 0.1 eV, and a mean over that range differs from it.", "In μΩ cm, the resistivity is 1207 times the transport coupling, λ_tr, over the square of the plasma energy in eV, times 0.98 for how fully 300 K excites the phonons, and times 0.97 for the rest: the current favours the states that scatter least, and the bands change within kT of the Fermi level. The rise with temperature and the value at 77 K are by Ziman's formula, which at 77 K lay 10 to 80% above the full Boltzmann equation in our tests.", "The wire is a square one along a, the best of three directions at right angles, whose walls scatter every electron diffusely. Wires in other directions may differ: in our two tests on cubic metals, they gave up to 7% more in NiAl, and about twice as much in ReO₃.", "The mean free path isn't scaled to the converged plasma energy, and its convergence with the mesh for the Fermi surface wasn't checked. With an eighth of the points on the mesh for the Fermi surface, the resistivity comes out 2% lower, and changes by up to 7% along single directions, and the wire's differs by under 1%. That is usually mostly the coarser mesh's own error, and no error bar. The full mesh's density of states is within 3% of the converged one. The phonons' own mesh wasn't refined. At q = (0, 0, 0.5), q = (0.5, 0, 0.5) and q = (0.5, 0.5, 0.5) in the reciprocal axes of the cell that is given, where a distortion would double the primitive cell, the phonons are merely interpolated, so an instability there could be missed."]}, "run_times": {"this_property": ["r²SCAN single point, 2 runs (10 atoms): 11 s (75 k-points) and 29 s (384 k-points) on 4 vCPUs (Intel Xeon).", "r²SCAN relaxation (10 atoms, 192 k-points, 2 steps): 8 s on 16 vCPUs (AMD EPYC).", "r²SCAN DFPT electron–phonon coupling with its ground state, Boltzmann resistivity and Eliashberg equations (10 atoms, 216 k-points, 8-point q-mesh, 1,728-point fine k- and q-mesh): 43 min on 60 vCPUs (Intel Xeon).", "Together these used 43 vCPU-hours."]}}